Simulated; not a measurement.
{"formula": "TiV2Mo3B4", "space_group": "Amm2", "property": "plasma frequency and Fermi velocity", "method": {"name": "r²SCAN", "program": "The DFT code and BoltzTraP2 26.3.1", "known_error": "In our tests on 28 metals, its plasma frequencies missed the measured ones by 13% in the median and were mostly too high, most of all in the magnets Fe and FeSn, at 1.7 and 2.6 times the measured."}, "notes": ["BoltzTraP2 interpolated the bands from 771 irreducible k-points. The sums over the Fermi surface are at 300 K, without spin–orbit coupling. The plasma frequency is Drude's, unscreened. All electrons are taken to have one mean free path λ, which isn't calculated. Correlations that make electrons heavier are left out."], "values": {"plasma_frequency_eV": 3.23, "rms_fermi_velocity_1e5_m_per_s": 3.91, "resistivity_times_mean_free_path_1e-16_ohm_m2": 19.4, "lowest_plasma_frequency_eV": 3.09, "highest_plasma_frequency_eV": 3.36, "resistivity_times_mean_free_path_along_best_axis_1e-16_ohm_m2": 17.2, "resistivity_times_mean_free_path_along_worst_axis_1e-16_ohm_m2": 21.8}, "structure": {"cell": {"a": 3.127, "b": 8.264, "c": 8.345}, "sites": [["Ti", "2a", 0, 0, 0], ["V", "4e", 0.5, 0.2498, 0.0719], ["Mo", "2a", 0, 0, 0.6419], ["Mo", "4d", 0, 0.1786, 0.3226], ["B", "2b", 0.5, 0, 0.2095], ["B", "2b", 0.5, 0, 0.4323], ["B", "4e", 0.5, 0.111, 0.8228]], "relaxed_in": "r²SCAN", "starting_structure": "a calculated one, made by putting other elements into a structure from the Materials Project or the Crystallography Open Database and relaxing it with the learned potential PET-OMat"}, "ground_state": {"method": "r²SCAN", "program": "dft", "energy_above_hull_meV_per_atom": 2, "magnetic_order": "none"}, "notes_on_the_results": {"notes": ["The plasma frequency is 3.36 eV along a, 3.22 along b and 3.09 along c, with a root mean square of 3.23. On their own k-mesh, these sums have 0.28 states per eV and atom at the Fermi level.", "The resistivity times λ is 17.2 × 10⁻¹⁶ Ω m² along a, 19.9 along b and 21.8 along c, with a harmonic mean of 19.4."]}, "run_times": {"this_property": ["r²SCAN single point with band energies (10 atoms, 400 k-points, bands at 118 k-points): 22 s on 4 vCPUs (AMD EPYC).", "r²SCAN single point with band energies, 4 runs (10 atoms, 400 k-points): from 12 s (bands at 320 k-points) to 20 s (bands at 771 k-points) on 16 vCPUs (AMD EPYC), summing to 58 s.", "BoltzTraP2, band interpolation and Boltzmann transport, 3 runs (10 atoms, 7 bands): from 4 s (118 irreducible k-points) to 8 s (771 irreducible k-points) on 4 vCPUs (AMD EPYC), summing to 17 s.", "Together these used 18 vCPU-minutes."]}}